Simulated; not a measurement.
{"fragment": "HCOOH", "formula": "CH2O2", "face": "Ir(100)", "about": "Part of a network of reactions for the thermal atomic layer deposition of Ir on itself. The slab was cut from the crystal at rev-vdW-DF2's lattice (a = 3.859 Å), and is 7.7 Å thick, with its lowest 60% of atoms held. In rev-vdW-DF2 its surface energy is 22% above that of the lowest face that was tried, (111). In rev-vdW-DF2's tests of this slab with Cl, CO and an adatom, a finer k-mesh than the energies' moved an energy of adsorption by up to 0.009 eV (0.5%), a wider cell (where the site was the same) by 0.02 eV (0.9%), and more held layers by 0.06 eV (3.3%), where the percentages are of those energies' mean size. This face is as it was cut. A real clean Ir(100) takes on a denser, nearly hexagonal top layer, which many adsorbates undo, and which wasn't calculated.", "method": "Plane-wave PAW DFT. rev-vdW-DF2 made the structures and vibrations, from starts that learned potentials proposed, and r²SCAN+rVV10, optB88-vdW and RPBE are single points on those structures. optB88-vdW is close kin to rev-vdW-DF2, so their agreement shows little, and RPBE has no dispersion, so it binds large fragments too weakly. A star marks what is adsorbed. Each fragment is alone in its cell on a clean face, where a film that grows is crowded and rough. Energies are electronic, with no zero-point energy unless they say so. The slab is Ir80, with its lowest 48 atoms held, in a cell of 1.19 nm² by 25 Å, with a dipole correction. Its k-mesh is 2×2 shifted for structures and 3×3 shifted for energies, which are extrapolated from a Gaussian smearing of 0.2 eV. Each energy had a search for lower electronic states. rev-vdW-DF2's also tested for a magnet, and the other methods have spin only where it found one. Free molecules and solids were relaxed in rev-vdW-DF2 too, in cells and meshes of their own, and each method has one cutoff for them and the slab. Atoms count as bonded within 1.22 times the sum of their covalent radii plus 0.1 Å, and hollows of different stacking aren't told apart. Wavenumbers are with the slab held still, so by the reduced mass the stretch of a bond to one of its atoms is too low, by up to about half where that atom is much the lighter.", "search": "The learned potential PET-MAD relaxed 112 starts, which were made by docking it at random sites. It then tried 64 changes to the lowest. Another learned potential relaxed 144 more starts. DFT relaxed 5 of the proposed structures.", "known_errors": ["Against 9 binding energies of H, O and small molecules on Ru, Rh and Ir, derived from measurements, the mean absolute error was 0.33 eV (29% of the mean size) in rev-vdW-DF2, 0.49 (43%) in r²SCAN+rVV10, 0.33 (29%) in optB88-vdW and 0.29 (25%) in RPBE. In rev-vdW-DF2, all of them were too strong. RPBE's error is mostly that of NH₃ and two alkanes, which it binds too weakly or not at all. In rev-vdW-DF2, 7 differences between them of over 0.2 eV (0.61 on average) were 25% off, and 100% had the right sign. So rev-vdW-DF2 missed our pass mark (0.2 eV and 25%, with differences under 50% off and 85% right in sign). Trends between faces are barely tested. No measured case had a halogen, a precursor or a large ligand, or was on Mo or a compound.", "A random 75 early fragments were searched again, about three times as hard and from another seed. In rev-vdW-DF2 that found a state over 0.1 eV lower (3% of a mean formation energy) in 6 of them, by at most 0.8 eV. The larger ones among them had had about 50 to 65 starts on PET-MAD, where later ones have 112."], "first_starts_that_became_something_else_on_PET-MAD": {"COOH* + H*": 30, "HCO* + OH*": 1}, "adsorption_energy_eV": {"reaction": "HCOOH(g) → HCOOH*", "rev-vdW-DF2": -0.85, "r²SCAN+rVV10": -1.06, "optB88-vdW": -0.87, "RPBE": -0.2, "range": "0.86 eV, 115% of their mean size (0.21 eV without RPBE)", "signs": "agree"}, "formation_energy_eV": {"reaction": "2 H2O(g) + CH4(g) → HCOOH* + 3 H2(g)", "rev-vdW-DF2": 1.12, "r²SCAN+rVV10": 1.2, "optB88-vdW": 1.04, "RPBE": 1.94, "range": "0.90 eV, 68% of their mean size (0.16 eV without RPBE)", "signs": "agree"}, "desorption": {"about": "Whole, by detailed balance with an ideal gas, assuming that every collision sticks with no barrier, on 15 sites a nm². It may react sooner. The adsorbate's atoms vibrate harmonically on a rigid slab, with imaginary modes and those under 50 cm⁻¹ raised to that, which understates the entropy of what is loosely bound.", "°C": [200, 300, 400], "rev-vdW-DF2_zero_point_change_on_adsorbing_eV": 0.01, "free_energy_of_adsorption_at_10_Pa_eV": {"rev-vdW-DF2": [0.35, 0.6, 0.84], "r²SCAN+rVV10": [0.14, 0.39, 0.63], "optB88-vdW": [0.33, 0.58, 0.82]}, "log10_rate_constant_per_s": {"rev-vdW-DF2": [7.8, 9.3, 10.3], "r²SCAN+rVV10": [5.6, 7.4, 8.7], "optB88-vdW": [7.6, 9.1, 10.1], "range": [2.2, 1.9, 1.6]}, "unbound_at_this_structure_or_too_weakly_bound_for_a_rate_in": ["RPBE"]}, "in_rev-vdW-DF2": {"bonded": "O to 1 Ir", "bonds_to_the_slab_Å": {"O1–Ir(s)": [2.13]}, "own_bonds_Å": {"O1–C2": 1.24, "C2–H3": 1.1, "C2–O4": 1.3, "O4–H5": 1.02}, "bader_charge_e": 0.03, "bader_charges_e": {"O1": -1.09, "C2": 1.57, "H3": 0.11, "O4": -1.1, "H5": 0.54}, "work_function_eV": {"clean": 5.81, "with_it": 5.12}, "d_band_centre_of_the_bonded_atoms_when_clean_eV": -2.02, "largest_move_of_a_slab_atom_Å": 0.1, "wavenumbers_cm-1": "28 69 76 160 257 287 653 664 967 1150 1313 1350 1578 2819 3027", "poses_and_their_eV_above_it_on_the_structures_mesh": [["O to 1 Ir", 0.0], ["O to 2 Ir; C to 1 Ir; O to 1 Ir", 0.09], ["O to 1 Ir (×2); C to 1 Ir", 0.11], ["O to 2 Ir; C to 1 Ir", 0.34]], "structure_Å": "O1 0.00 0.00 2.22; C2 -0.51 -0.70 3.11; H3 -0.35 -0.40 4.16; O4 -1.24 -1.76 2.98; H5 -1.35 -2.01 1.99; Ir(s) -0.15 -0.23 0.10"}, "run_times": ["a search for a fragment's poses with the learned potential PET-MAD (85 atoms): 775 s on 16 vCPUs (Intel Xeon).", "relaxations with a learned potential, and not DFT (85 atoms): 19 s on one shared H100.", "rev-vdW-DF2 relaxation of a slab, 6 runs (80 to 85 atoms): 58 to 407 s each on 16 vCPUs (AMD EPYC, Intel Xeon).", "rev-vdW-DF2 single point on a slab, with a search for lower electronic states, 4 runs (80 to 85 atoms): 29 to 806 s each on 16 vCPUs (AMD EPYC, Intel Xeon).", "r²SCAN+rVV10 single point on a slab, with a search for lower electronic states, 2 runs (80 to 85 atoms): 193 to 633 s each on 16 vCPUs (AMD EPYC, Intel Xeon).", "optB88-vdW single point on a slab, with a search for lower electronic states, 2 runs (80 to 85 atoms): 49 to 63 s each on 16 vCPUs (AMD EPYC).", "RPBE single point on a slab, with a search for lower electronic states, 2 runs (80 to 85 atoms): 56 to 75 s each on 16 vCPUs (AMD EPYC).", "rev-vdW-DF2 force constants of an adsorbate by finite differences in the DFT code (85 atoms): 554 s on 16 vCPUs (AMD EPYC)."]}